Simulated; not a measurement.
{"formula": "RbAu(IO3)4", "space_group": "C2", "property": "electronic permittivity and Born charges", "method": {"name": "HSE06 perturbation theory, with the ions held, on the structure from r²SCAN", "program": "dft", "known_error": "In our tests of HSE06 on 19 crystals without moments, the electronic permittivity was typically 2% from the measured one, and at worst 35% too low."}, "notes": ["The indices and the reflectance, at normal incidence, hold well below the gap and above the vibrations, and the polarisability is by Clausius and Mossotti's relation. A single permittivity is a mean over directions, and the single index and the reflectance follow from the mean electronic permittivity. The principal indices are listed lowest first, and the birefringence is their spread.", "Tensors have x along a and y in the plane of a and b, and a Born tensor is that of the atom at its site's listed position, with a row for each direction of the field. An element's sites are numbered in the structure's order.", "The structure's stability wasn't tested in HSE06.", "The values leave out spin–orbit coupling.", "The remaining notes are on the crystal's structure and ground state.", "In our tests on compounds of Rh, Ir, Pd, Pt or Au with oxygen or a halogen, the gap in r²SCAN was typically 30 to 50% narrower than HSE06's, which may itself be too wide."], "values": {"electronic_permittivity": 3.68, "refractive_index": 1.92, "principal_refractive_indices": [1.756, 1.957, 2.035], "birefringence": 0.279, "reflectance_below_the_gap": 0.099, "electronic_polarisability_Å3_per_formula_unit": 33.9, "electronic_permittivity_tensor": [[3.84, 0, 0.07], [0, 3.08, 0], [0.07, 0, 4.12]], "born_charges_e": [{"site": "Rb", "mean": 1.36, "tensor": [[1.37, 0, 0.11], [0, 1.31, 0], [-0.05, 0, 1.4]]}, {"site": "Au", "mean": 2.34, "tensor": [[3.4, 0, 0.47], [0, 0.5, 0], [0.15, 0, 3.13]]}, {"site": "I1", "mean": 3.59, "tensor": [[3.28, 1.78, -0.4], [0.54, 3.53, -0.23], [-0.39, -0.55, 3.97]]}, {"site": "I2", "mean": 4.04, "tensor": [[4.27, 1.09, 0.31], [0.34, 2.74, -0.15], [0.68, 1.22, 5.1]]}, {"site": "O1", "mean": -1.4, "tensor": [[-1.76, -0.16, -0.3], [-0.03, -0.92, 0.11], [-0.84, 0.28, -1.53]]}, {"site": "O2", "mean": -1.49, "tensor": [[-1.38, -0.9, -1.02], [-0.07, -0.83, -0.01], [-1.08, -1.27, -2.26]]}, {"site": "O3", "mean": -1.49, "tensor": [[-2.25, -0.75, 0.64], [-0.45, -1.29, 0.31], [0.64, 0.44, -0.94]]}, {"site": "O4", "mean": -1.47, "tensor": [[-0.91, -0.45, -0.24], [-0.07, -1.26, -0.25], [0.57, -0.27, -2.25]]}, {"site": "O5", "mean": -1.86, "tensor": [[-1.11, -0.02, 0.2], [0.32, -1.45, 0.47], [-0.12, 1.14, -3.01]]}, {"site": "O6", "mean": -1.76, "tensor": [[-2.53, -1.05, 0.52], [-0.48, -1.42, 0.3], [0.48, 0.57, -1.34]]}]}, "structure": {"cell": {"a": 13.637, "b": 5.549, "c": 8.395, "beta": 108.8}, "sites": [["Rb", "2a", 0, 0.0008, 0], ["Au", "2b", 0, 0.1697, 0.5], ["I", "4c", 0.1544, 0.4753, 0.3453], ["I", "4c", 0.1782, 0.4261, 0.833], ["O", "4c", 0.0297, 0.5481, 0.1996], ["O", "4c", 0.1007, 0.1513, 0.7307], ["O", "4c", 0.1185, 0.1665, 0.409], ["O", "4c", 0.15, 0.6371, 0.5292], ["O", "4c", 0.199, 0.3009, 0.04], ["O", "4c", 0.2025, 0.8355, 0.1973]], "relaxed_in": "r²SCAN", "starting_structure": "a measured one from the Crystallography Open Database"}, "ground_state": {"method": "r²SCAN", "program": "dft", "energy_above_hull_meV_per_atom": 0, "magnetic_order": "none"}, "run_times": {"this_property": ["HSE06 single point (18 atoms, 16 k-points): 23 s on 16 vCPUs (AMD EPYC).", "HSE06 DFPT permittivity and Born charges with their ground state (18 atoms, 16 k-points, further k-points of its own for the field's response): 54 s on 16 vCPUs (AMD EPYC).", "Together these used 21 vCPU-minutes."]}}